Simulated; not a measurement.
{"formula": "NbW2", "space_group": "P-3m1", "property": "relaxed structure and formation energy", "method": {"name": "r²SCAN", "program": "our DFT code", "known_error": "On alloys and other crystals with few anions or none in our tests, it missed measured formation enthalpies by 0.05 eV per atom and volumes by 1.5% on average. Its competing phases and elements may have used any of our builds. Put on one zero, their energies agreed within 0.13 meV per atom in nine of ten, but about one magnetic run in fifty ended in another state."}, "notes": ["A learned potential took the relaxation's first steps, and DFT finished it. No distortion of lower symmetry was looked for, except any that an order of spins or orbitals brings, so the crystal may be unstable against one.", "The values with spin–orbit coupling rest on a further run, with no atom moved. All the others leave it out. In our tests on six compounds, our DFT code and VASP differed by 0.01 eV per atom on average in the coupling's effect on the formation energy.", "The hull is built from a list of measured and predicted phases of these elements, in the same method. Most of those were relaxed by a learned potential and then loosely by DFT, which in a few left the potential's cell as it was.", "In our tests the cohesive energies of 22 transition metals missed by 0.4 eV per atom on average, and a compound carries its elements' errors in proportion.", "The states at the Fermi level are averaged over about 0.1 eV.", "The formation energy is relative to bcc Nb and bcc W."], "structure": {"cell": {"a": 4.533, "c": 2.774}, "sites": [["Nb", "1a", 0, 0, 0], ["W", "2d", "1/3", "2/3", 0.3366]], "relaxed_in": "r²SCAN", "before_relaxation": {"source": "a calculated one from the Alexandria database", "space_group": "P-3m1", "cell": {"a": 4.556, "c": 2.791}, "sites": [["Nb", "1a", 0, 0, 0], ["W", "2d", "1/3", "2/3", 0.3371]]}}, "values": {"formation_energy_eV_per_atom": -0.057, "energy_above_hull_meV_per_atom": 4, "cohesive_energy_eV_per_atom": 7.51, "band_gap_eV": 0.0, "states_at_fermi_level_per_eV_per_atom": 0.41, "unenhanced_sommerfeld_coefficient_mJ_per_K2_per_mol_of_atoms": 0.97, "density_g_per_cm3": 15.49, "volume_Å3_per_atom": 16.45, "magnetic_order": "none", "formation_energy_with_spin_orbit_eV_per_atom": -0.046, "band_gap_with_spin_orbit_eV": 0.0, "states_at_fermi_level_with_spin_orbit_per_eV_per_atom": 0.41, "dimensions_of_bonding": 3, "is_polar": false, "nearest_neighbours_Å": {"Nb–Nb": 2.77, "W–W": 2.77}, "neighbours": {"Nb": "2 Nb at 2.77 Å and 12 W (6 at 2.78 and 6 at 3.20 Å)", "W": "8 W (5 at 2.77 and 3 at 3.22 Å) and 6 Nb (3 at 2.78 and 3 at 3.20 Å)"}, "lowest_mixture_of_other_formulas": [{"formula": "NbW3", "space_group": "Fm-3m", "share_of_atoms": 0.667, "formation_energy_eV_per_atom": -0.062, "structure_is_by_analogy": true}, {"formula": "NbW", "space_group": "Fd-3m", "share_of_atoms": 0.333, "formation_energy_eV_per_atom": -0.058, "structure_is_from": "OQMD"}], "energy_above_that_mixture_meV_per_atom": 4}, "notes_on_the_results": {"notes": ["Another structure of this formula, one from Alexandria in space group I4/mmm, lies 3 meV per atom below the crystal, which counts as a tie, and has nearly the same volume.", "No lower state came from starting with parallel or opposed spins."]}, "run_times": {"relaxation_and_ground_state": ["The learned potential PET-MAD, first guess at the structure, which DFT may not use (3 atoms): 13 s on 4 vCPUs (AMD EPYC).", "Our DFT code, r²SCAN single point, 10 runs: from 7 s (3 atoms, 200 k-points, spin-polarised) to 28 s (6 atoms, 512 k-points, spin-polarised, light settings) on 4 vCPUs (AMD EPYC), summing to 1.9 min.", "Our DFT code, r²SCAN relaxation (3 atoms, 832 k-points, 7 steps): 12 s on 4 vCPUs (AMD EPYC).", "Our DFT code, r²SCAN relaxation (3 atoms, 4,608 k-points, 6 steps): 11 s on 16 vCPUs (AMD EPYC).", "Our DFT code, r²SCAN single point with band energies (3 atoms, 1,050 k-points, bands at 449 k-points): 10 s on 4 vCPUs (AMD EPYC).", "Our DFT code, r²SCAN single point with density of states (3 atoms, 3,087 k-points): 17 s on 4 vCPUs (AMD EPYC).", "Our DFT code, r²SCAN+SOC single point with density of states (3 atoms, 3,087 k-points): 14 s on 16 vCPUs (AMD EPYC).", "Together these used 18 vCPU-minutes."]}}